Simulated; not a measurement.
{"formula": "RbZnP3O9", "space_group": "R32", "property": "lattice thermal conductivity", "of": {"temperature_K": 300}, "method": {"name": "harmonic phonons by finite displacements in r²SCAN", "program": "Our DFT code for the forces and phonopy 4.13 for the interpolation, with our own scripts for the force constants and sums", "known_error": "In our tests of r²SCAN, 11 of 136 crystals with a measured structure had an imaginary mode, and in 7 crystals whose lowest mode was at 20i to 73i cm⁻¹, VASP's lay within 9 cm⁻¹ of it."}, "notes": ["The remaining notes are on the crystal's structure and ground state.", "The gap in r²SCAN is typically 20 to 30% too narrow, by our tests."], "caution": "Some of these results are doubtful; see the notes after them.", "structure": {"cell": {"a": 10.273, "c": 7.351}, "sites": [["Rb", "3a", 0, 0, 0], ["Zn", "3b", 0, 0, 0.5], ["P", "9d", 0.4298, 0, 0], ["O", "9e", 0.3422, 0, 0.5], ["O", "18f", 0.0921, 0.9033, 0.3342]], "relaxed_in": "r²SCAN", "starting_structure": "a calculated one from the Materials Cloud three-dimensional crystals database, as copied in the data set Massive Atomic Diversity"}, "values": {"conductivity_W_per_m_K": null}, "ground_state": {"method": "r²SCAN", "program": "our DFT code", "energy_above_hull_meV_per_atom": 8, "magnetic_order": "none"}, "notes_on_the_results": {"notes": ["No conductivity was calculated, since the Boltzmann equation needs every phonon to be real.", "There are imaginary modes at 2 of the 4 wavevectors that were calculated. The lowest calculated mode is 81i cm⁻¹ at Γ. It has 91% of its kinetic energy on O. O moves furthest. So the crystal would distort at 0 K, unless zero-point motion prevents it. Heat can make such a structure stable, which harmonic phonons can't show.", "The remaining notes are on the crystal's structure and ground state.", "The crystal lies 8 meV per atom above another structure of this formula, one from OQMD in space group R3."]}, "run_times": {"this_property": ["Our DFT code, r²SCAN single point, 19 runs (14 atoms, 4×4×4 k-mesh): 13 to 18 s each on 4 vCPUs (AMD EPYC), summing to 4.8 min.", "Our DFT code, r²SCAN single point, 51 runs (28 atoms, 32 k-points): 7 to 32 s each on 16 vCPUs, summing to 9.8 min.", "Our DFT code, r²SCAN DFPT permittivity and Born charges with their ground state (14 atoms, 54 k-points, further k-points of its own for the field's response): 14 s on 16 vCPUs (AMD EPYC).", "phonopy, phonon spectrum and thermal properties from given force constants (14 atoms): 7 s on 4 vCPUs (Intel Xeon).", "phonopy, phonon density of states from given force constants (14 atoms): 3 s on 4 vCPUs (Intel Xeon).", "Together these used 3.0 vCPU-hours."]}}